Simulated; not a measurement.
{"formula": "MoCrP2", "space_group": "Imm2", "property": "relaxed structure and formation energy", "method": {"name": "r²SCAN", "program": "dft", "known_error": "On magnetic metals in our tests, it missed measured formation enthalpies by 0.08 eV per atom and volumes by 2% on average. Its competing phases and elements may have used any of our builds. Put on one zero, their energies agreed within 0.13 meV per atom in nine of ten, but about one magnetic run in fifty ended in another state."}, "notes": ["A learned potential took the relaxation's first steps, and DFT finished it. No distortion of lower symmetry was looked for, except any that an order of spins or orbitals brings, so the crystal may be unstable against one.", "The hull is built from a list of measured and predicted phases of these elements, in the same method. Most of those were relaxed by a learned potential and then loosely by DFT, which in a few left the potential's cell as it was.", "In our tests the cohesive energies of 22 transition metals missed by 0.4 eV per atom on average, and a compound carries its elements' errors in proportion.", "The states at the Fermi level are averaged over about 0.1 eV.", "A label such as P1 counts that element's sites, in the structure's order.", "The formation energy is relative to bcc Mo, antiferromagnetic bcc Cr and black P (measured enthalpies usually start from red P or else from white P, which lies higher).", "Our list of phases has no other structure of this formula, so none was compared.", "r²SCAN puts the magnetic metals Cr, Fe and Co too low in energy beside many of their compounds, so one that has been made can seem unstable, most of all where that element is among its competing phases. In our tests, the formation energies of CoSb, Co₂P, Zr₂Co, HfCo₂, FeGe, FeSi and Cr₃Si lay about 0.1 to 0.2 eV per atom above measured ones, but those of Pt's alloys with Cr or Fe (CrPt₃, FePt, FePt₃ and Fe₃Pt) lay about as far below.", "r²SCAN can give a metal moments that are too large, or that the real one lacks, and can choose the wrong order."], "structure": {"cell": {"a": 3.236, "b": 3.167, "c": 10.756}, "sites": [["Mo", "2a", 0, 0, 0], ["Cr", "2b", 0, 0.5, 0.2563], ["P", "2a", 0, 0, 0.5916], ["P", "2b", 0, 0.5, 0.8286]], "relaxed_in": "r²SCAN", "before_relaxation": {"source": "a calculated one from the Alexandria database", "space_group": "Imm2", "cell": {"a": 3.13, "b": 3.151, "c": 10.964}, "sites": [["Mo", "2a", 0, 0, 0], ["Cr", "2b", 0, 0.5, 0.2513], ["P", "2a", 0, 0, 0.5911], ["P", "2b", 0, 0.5, 0.8277]]}}, "values": {"formation_energy_eV_per_atom": -0.544, "energy_above_hull_meV_per_atom": 96, "cohesive_energy_eV_per_atom": 4.52, "band_gap_eV": 0.0, "states_at_fermi_level_per_eV_per_atom": 0.39, "unenhanced_sommerfeld_coefficient_mJ_per_K2_per_mol_of_atoms": 0.92, "density_g_per_cm3": 6.32, "volume_Å3_per_atom": 13.78, "magnetic_order": "antiferromagnetic", "kind_of_order_is_decided_in_this_method": true, "net_moment_μB_per_formula_unit": 0.0, "dimensions_of_bonding": 3, "is_polar": true, "nearest_neighbours_Å": {"Cr–P": 2.39, "Mo–P": 2.43}, "neighbours": {"Mo": "6 P (2 at 2.43 and 4 at 2.47 Å), 4 Cr (2 at 3.08 and 2 at 3.18 Å) and 4 Mo (2 at 3.17 and 2 at 3.24 Å) [MoP₆ trigonal prism]", "Cr": "6 P (4 at 2.39 and 2 at 2.40 Å), 4 Mo (2 at 3.08 and 2 at 3.18 Å) and 4 Cr (2 at 3.17 and 2 at 3.24 Å) [CrP₆ trigonal prism]", "P1": "2 Cr at 2.40 Å and 4 Mo at 2.47 Å", "P2": "4 Cr at 2.39 Å and 2 Mo at 2.43 Å"}, "lowest_mixture_of_other_formulas": [{"formula": "CrP", "space_group": "Pnma", "share_of_atoms": 0.5, "formation_energy_eV_per_atom": -0.571, "structure_is_from": "the Materials Project"}, {"formula": "MoP", "space_group": "P-6m2", "share_of_atoms": 0.5, "formation_energy_eV_per_atom": -0.709, "structure_is_from": "the Materials Project"}], "energy_above_that_mixture_meV_per_atom": 96}, "notes_on_the_results": {"notes": ["Through its 6 P, Mo shares faces with 2 Mo, edges with 2 Mo and 4 Cr, and corners with 4 Mo (Mo–P–Mo 133°) and 8 Cr. Through its 6 P, Cr shares faces with 2 Cr, edges with 4 Mo and 2 Cr, and corners with 8 Mo and 4 Cr (Cr–P–Cr 142°)."]}, "run_times": {"relaxation_and_ground_state": ["The learned potential PET-OMat, first guess at the structure, which DFT may not use (4 atoms): 8 s on 4 vCPUs (AMD EPYC).", "r²SCAN single point, 10 runs: from 4 s (4 atoms, 200 k-points, spin-polarised) to 29 s (8 atoms, 288 k-points, spin-polarised, light settings) on 4 vCPUs, summing to 2.5 min.", "r²SCAN single point (8 atoms, 792 k-points, spin-polarised): 7 s on 16 vCPUs (AMD EPYC).", "r²SCAN relaxation, 4 runs (spin-polarised): from 7 s (4 atoms, 768 k-points, 7 steps) to 40 s (4 atoms, 3,969 k-points, 6 steps) on 16 vCPUs, summing to 81 s.", "r²SCAN relaxation (4 atoms, 720 k-points, 6 steps): 12 s on 4 vCPUs (AMD EPYC).", "r²SCAN single point, 2 runs (4 atoms, spin-polarised, light settings): 36 s (576 k-points) and 38 s (512 k-points) on 4 vCPUs (Intel Xeon).", "r²SCAN single point with band energies (8 atoms, 792 k-points, bands at 347 k-points, spin-polarised): 31 s on 16 vCPUs (Intel Xeon).", "Together these used 48 vCPU-minutes."]}}